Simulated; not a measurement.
{"formula": "Cu2PS5", "space_group": "P1", "property": "band gap", "method": {"name": "HSE06, without phonons or spin–orbit coupling", "program": "dft", "known_error": "We have no test on such magnets, and in our tests on 44 magnetic insulators of 3d metals HSE06 missed the measured gap by 0.7 eV on average."}, "notes": ["Whether the gap is direct is judged in the zone of the magnetic cell, which is twice as large as the crystal's primitive cell and folds its bands.", "The remaining notes are on the crystal's structure and ground state.", "r²SCAN+rVV10 can choose the wrong magnetic order, or give one to a crystal that really has none."], "caution": "The crystal's structure or ground state is in some doubt; see the notes after the results.", "structure": {"cell": {"a": 4.888, "b": 5.995, "c": 6.19, "alpha": 97.47, "beta": 105.74, "gamma": 108.43}, "sites": [["Cu", "1a", 0, 0, 0], ["Cu", "1a", 0.1512, 0.6186, 0.3751], ["P", "1a", 0.16, 0.5348, 0.8255], ["S", "1a", 0.2249, 0.3359, 0.575], ["S", "1a", 0.398, 0.9554, 0.2748], ["S", "1a", 0.589, 0.7639, 0.0978], ["S", "1a", 0.9129, 0.3469, 0.0097], ["S", "1a", 0.9875, 0.7664, 0.6772]], "relaxed_in": "r²SCAN+rVV10", "starting_structure": "a calculated one from the Alexandria database"}, "values": {"band_gap_eV": 1.03, "gap_type": "indirect", "least_direct_gap_eV": 1.12, "sizes_of_the_largest_moments_within_atomic_spheres_μB": {"Cu": 0.44}}, "ground_state": {"method": "r²SCAN+rVV10", "program": "dft", "energy_above_hull_meV_per_atom": 88, "band_gap_eV": 0.17, "magnetic_order": "antiferromagnetic"}, "notes_on_the_results": {"notes": ["The remaining notes are on the crystal's structure and ground state.", "The crystal's relaxation moved far from the starting structure.", "The crystal's strongest bonds, judged by their lengths, formed layers before its relaxation, and now form a three-dimensional network."]}, "run_times": {"this_property": ["HSE06 single point with band energies, 4 runs (16 atoms, 24 k-points, spin-polarised): from 50 s (bands at 7 k-points) to 1.8 min (bands at 14 k-points) on 16 vCPUs (AMD EPYC), summing to 5.0 min."]}}